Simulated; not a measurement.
{"formula": "Zr3Ni", "space_group": "Pnma", "property": "orbital make-up of the electronic states", "method": {"name": "r²SCAN, with Löwdin's projections of the states", "program": "our DFT code", "known_error": "In our tests on 61 crystals, our DFT code and VASP agreed within 0.05 eV on a centre and 1 point on a share nine times in ten, but another choice of orbitals often changes a share by 10 to 60% of itself, and typically moves a centre by 0.1 eV, or by 0.3 for an early metal's d and 0.7 for a metal's p."}, "notes": ["Our DFT code projects the states on free atoms' orbitals, made orthogonal by Löwdin's method, and our own script averages over energy, so counts and shares are approximate.", "A shell's centre is the mean energy of the middle 80% of its filled states, over all its element's atoms, and its marks are the means around their 10% and 90% points. Its count includes its share of the bonds, so a formally empty shell has one too.", "Energies are from the Fermi level, and states are counted down to −12 eV, or −17 for Zr 4d. A shell may have gaps between its marks, so its centre is a mean and needn't be a level. Weight in a distant band can pull a mark far out, and the centre too.", "Densities of states are of both spins, and are converged to about 5%, except beside narrow peaks and in dips. Those at the Fermi level are averaged over about 0.1 eV, so beside a steep edge they take in its tail.", "The rest of the states lies in shells that aren't named, such as most elements' outer s, or in no orbital, as between the atoms. Most metals' empty p shells aren't projected on, so their neighbours' counts and shares take in part of that weight."], "caution": "The crystal's structure or ground state is in some doubt; see the notes after the results.", "structure": {"cell": {"a": 6.045, "b": 9.216, "c": 5.786}, "sites": [["Zr", "4c", 0.0346, 0.25, 0.1656], ["Zr", "8d", 0.2003, 0.0566, 0.6392], ["Ni", "4c", 0.3859, 0.25, 0.8939]], "relaxed_in": "r²SCAN", "starting_structure": "a calculated one from the Alexandria database"}, "values": {"filled_shells": {"Zr 4d": {"electrons_per_atom": 3.1, "centre_eV": -1.6, "lower_mark_eV": -3.3, "upper_mark_eV": -0.3}, "Ni 3d": {"electrons_per_atom": 8.8, "centre_eV": -2.59, "lower_mark_eV": -3.2, "upper_mark_eV": -1.5}}, "states_at_the_fermi_level_per_eV_per_atom": 0.78, "mean_states_per_eV_per_atom_in_ranges_from_the_fermi_level": {"−1.5 to 0 eV": 1.07, "−0.3 to 0 eV": 1.18, "0 to 0.3 eV": 0.97, "0 to 1.5 eV": 1.04}, "shares_at_the_fermi_level_percent": {"Zr 4d": 74, "Ni 3d": 10, "the rest": 16}, "states_at_the_fermi_level_per_eV_per_atom_of_its_element": {"Zr 4d": 0.77, "Ni 3d": 0.3}}, "ground_state": {"method": "r²SCAN", "program": "our DFT code", "energy_above_hull_meV_per_atom": 27, "magnetic_order": "none"}, "notes_on_the_results": {"notes": ["Within 1.5 eV of the Fermi level the density of states, per eV and atom and averaged over about 0.1 eV, is highest (1.35) at −0.25 eV. Within 1.5 eV of the Fermi level it is lowest (0.38) at −1.35 eV.", "The remaining notes are on the crystal's structure and ground state.", "Another structure of this formula, one built by analogy with a form of Zr₃Fe, in space group Cmcm, lies 22 meV per atom below the crystal."]}, "run_times": {"this_property": ["Our DFT code, r²SCAN single point with density of states (16 atoms, 144 k-points, 924-point k-mesh for the density of states): 95 s on 16 vCPUs (Intel Xeon)."]}}